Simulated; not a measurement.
{"formula": "Hf3Zn", "space_group": "Pm-3m", "property": "plasma frequency and Fermi velocity", "method": {"name": "r²SCAN", "program": "The DFT code and BoltzTraP2 26.3.1", "known_error": "In our tests on 28 metals, its plasma frequencies missed the measured ones by 13% in the median and were mostly too high, most of all in the magnets Fe and FeSn, at 1.7 and 2.6 times the measured."}, "notes": ["BoltzTraP2 interpolated the bands from 650 irreducible k-points. The sums over the Fermi surface are at 300 K, without spin–orbit coupling. The plasma frequency is Drude's, unscreened. All electrons are taken to have one mean free path λ, which isn't calculated. Correlations that make electrons heavier are left out."], "values": {"plasma_frequency_eV": 3.22, "rms_fermi_velocity_1e5_m_per_s": 3.72, "resistivity_times_mean_free_path_1e-16_ohm_m2": 19.9}, "structure": {"cell": {"a": 4.29}, "sites": [["Hf", "3c", 0, 0.5, 0.5], ["Zn", "1a", 0, 0, 0]], "relaxed_in": "r²SCAN", "starting_structure": "a calculated one from the Alexandria database"}, "ground_state": {"method": "r²SCAN", "program": "dft", "energy_above_hull_meV_per_atom": 88, "magnetic_order": "none"}, "notes_on_the_results": {"notes": ["On their own k-mesh, these sums have 0.57 states per eV and atom at the Fermi level."]}, "run_times": {"this_property": ["r²SCAN single point with band energies, 7 runs (4 atoms, 9×9×9 k-mesh): from 7 s (bands at 56 k-points) to 29 s (bands at 320 k-points) on 4 vCPUs (Intel Xeon), summing to 95 s.", "BoltzTraP2, band interpolation and Boltzmann transport, 4 runs (4 atoms): from 5 s (5 bands, 110 irreducible k-points) to 11 s (5 bands, 650 irreducible k-points) on 4 vCPUs (AMD EPYC), summing to 28 s.", "Together these used 8.2 vCPU-minutes."]}}